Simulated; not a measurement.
{"step": "AlH2(N(CH3)2)* → AlH(N(CH3)2)* + H*", "face": "D0₂₃-ZrAl₃(110)", "about": "Part of a network of reactions for the thermal atomic layer deposition of ZrAl3 on itself. The slab was cut from the crystal at rev-vdW-DF2's lattice (a = 4.007, c = 17.296 Å), and is 8.6 Å thick, with its lowest 57% of atoms held and Al outermost. In rev-vdW-DF2 it had the lowest surface energy of 26 endings of 5 low-index faces that aren't polar, each in its smallest cell, at chemical potentials midway between those of the film's equilibria with its two neighbouring solids. In rev-vdW-DF2's tests of this slab with Cl, CO and an adatom, a finer k-mesh than the energies' moved an energy of adsorption by up to 0.03 eV (1.9%), a wider cell (where the site was the same) by 0.01 eV (0.7%), and more held layers by 0.05 eV (3.6%), where the percentages are of those energies' mean size. The film is taken to be this form of the crystal, though it may grow in another, or be amorphous.", "method": "Plane-wave PAW DFT in our DFT code. rev-vdW-DF2 made the structures and vibrations, from starts that learned potentials proposed, and r²SCAN+rVV10, optB88-vdW and RPBE are single points on those structures. optB88-vdW is close kin to rev-vdW-DF2, so their agreement shows little, and RPBE has no dispersion, so it binds large fragments too weakly. A star marks what is adsorbed. Each fragment is alone in its cell on a clean face, where a film that grows is crowded and rough. Energies are electronic, with no zero-point energy unless they say so. The slab is Al66Zr18, with its lowest 48 atoms held, in a cell of 1.47 nm² by 25 Å, with a dipole correction. Its k-mesh is 2×2 shifted for structures and 3×3 shifted for energies, which are extrapolated from a Gaussian smearing of 0.2 eV. Each energy had a search for lower electronic states. rev-vdW-DF2's also tested for a magnet, and the other methods have spin only where it found one. Wavenumbers are with the slab held still, so by the reduced mass the stretch of a bond to one of its atoms is too low, by up to about half where that atom is much the lighter. Reactants and products are each at their lowest found, and apart, from runs that aren't among those timed here. Free molecules and solids were relaxed in rev-vdW-DF2 too, in cells and meshes of their own, and each method has one cutoff for them and the slab. Atoms count as bonded within 1.22 times the sum of their covalent radii plus 0.1 Å, and hollows of different stacking aren't told apart.", "search": "The learned potential PET-MAD began 18 scans and 40 guesses with the bonds half made, and refined the lowest, which it also tried at 24 other places. Another learned potential climbed from 32 copies of the lowest tops. DFT tried 2 of the lowest paths, and a lower one may exist. Moves between sites and conformers are taken to be faster than the step. One calculator jumped between all these structures, which is the likely cause of any warning on its trajectory's energy.", "known_errors": ["Against 15 barriers of small molecules on Ru, Rh, Ir and NiAl, derived from measurements (three are those of functionals that match molecular beams, one of them RPBE), the mean absolute error was 0.41 eV (46% of the mean size) in rev-vdW-DF2, 0.50 (55%) in r²SCAN+rVV10, 0.35 (39%) in optB88-vdW and 0.16 (18%) in RPBE. On average rev-vdW-DF2 put the 7 from the gas 0.56 eV (77%) too low, the 5 splittings on the surface 0.29 eV (31%) too low and the 3 recombinations 0.28 eV (22%) too high. In rev-vdW-DF2, 29 differences between them of over 0.2 eV (0.87 on average) were 58% off, and 86% had the right sign. So rev-vdW-DF2 missed our pass mark (0.2 eV and 25%, with differences under 50% off and 85% right in sign). RPBE met it. Trends between faces are barely tested. No measured case had a halogen, a precursor or a large ligand, or was on Mo or a silicide.", "In all 26 whole reactions that were checked against tabulated enthalpies (of metal halides, carbonyls and RuO₄), all four methods put the way from the gaseous precursor to the film too far uphill, by a mean 1.6 to 1.9 eV a molecule (47% to 57% of the mean size). Their spread doesn't show this error, and how it's shared among the steps is unknown.", "A random 162 steps were searched again on PET-MAD alone, about three times as hard and from another seed. In rev-vdW-DF2 its top was over 0.1 eV lower (about 14% of a typical barrier) in 24, and that much higher in 11. Only 10 of the lower ones were converged saddles that lead to the products, and those were at most 0.5 eV lower.", "As a test of the program alone, VASP made r²SCAN+rVV10 single points on the same structures for 1099 steps of smaller fragments without spin. Its barriers differed from our DFT code's by a mean 0.004 eV (0.6% of their mean size), and by at most 0.03."], "outcome": "The top is a saddle that was converged on DFT's forces, with a negative curvature along its mode. DFT relaxations from its two sides gave the structures before and after it. Those could stop at 0.05 eV/Å, so either may be a shelf and no true minimum.", "top_above_the_reactants_eV": {"rev-vdW-DF2": 0.27, "r²SCAN+rVV10": 0.32, "optB88-vdW": 0.28, "RPBE": 0.27, "range": "0.05 eV, 18% of their mean size (0.05 eV without RPBE)"}, "top_above_the_free_molecule_eV": {"rev-vdW-DF2": -2.25, "r²SCAN+rVV10": -2.44, "optB88-vdW": -2.19, "RPBE": -1.38, "range": "1.06 eV, 51% of their mean size (0.25 eV without RPBE)", "signs": "agree"}, "reaction_energy_eV": {"rev-vdW-DF2": 0.12, "r²SCAN+rVV10": 0.16, "optB88-vdW": 0.16, "RPBE": 0.11, "range": "0.05 eV, 36% of their mean size (0.04 eV without RPBE)", "signs": "agree"}, "rates": {"about": "By transition-state theory, at kT/h over the highest in free energy of the top and the two sides, with no tunnelling, diffusion or count of equivalent paths. Where two fragments meet, a constant is per site, and is to be multiplied by both coverages. The adsorbate's atoms vibrate harmonically on a rigid slab, with imaginary modes and those under 50 cm⁻¹ raised to that, which understates the entropy of what is loosely bound.", "°C": [200, 300, 400], "forward": {"rev-vdW-DF2_zero_point_change_to_the_top_eV": -0.06, "rev-vdW-DF2_prefactor_over_the_top_at_300_°C_per_s": "1.8e+13", "log10_rate_constant_per_s": {"rev-vdW-DF2": [11.0, 11.4, 11.8], "r²SCAN+rVV10": [10.4, 10.9, 11.3], "optB88-vdW": [10.8, 11.3, 11.7], "RPBE": [10.9, 11.4, 11.7], "range": [0.6, 0.5, 0.5], "range_without_RPBE": [0.6, 0.5, 0.5]}}, "backward": {"rev-vdW-DF2_zero_point_change_to_the_top_eV": -0.03, "rev-vdW-DF2_prefactor_over_the_top_at_300_°C_per_s": "9.3e+12", "log10_rate_constant_per_s": {"rev-vdW-DF2": [11.7, 11.9, 12.1], "r²SCAN+rVV10": [11.5, 11.8, 12.0], "optB88-vdW": [11.9, 12.1, 12.3], "RPBE": [11.5, 11.8, 12.0], "range": [0.4, 0.3, 0.3], "range_without_RPBE": [0.4, 0.3, 0.3]}}, "from_the_gas": {"about": "Of an ideal gas that is trapped at every collision, and then either leaves or takes this step, on 15 sites a nm².", "collisions_per_site_and_s_at_10_Pa": [9400.0, 8600.0, 7900.0], "log10_chance_per_collision": {"rev-vdW-DF2": [0.0, 0.0, 0.0], "r²SCAN+rVV10": [0.0, 0.0, 0.0], "optB88-vdW": [0.0, 0.0, 0.0], "RPBE": [0.0, 0.0, 0.0], "range": [0.0, 0.0, 0.0], "range_without_RPBE": [0.0, 0.0, 0.0]}}}, "in_rev-vdW-DF2": {"apart": {"AlH2(N(CH3)2)*": "Al to 3 Al and 1 Zr; N to 1 Al; H to 1 Al", "AlH(N(CH3)2)*": "Al to 4 Al and 1 Zr; N to 1 Al", "H*": "H to 2 Al"}, "along_the_path": {"before": {"eV_against_the_top_on_the_structures_mesh": -0.25, "parting_Al1–H11_Å": 1.85, "bonded": "Al to 3 Al and 1 Zr; N to 1 Al; H to 1 Al"}, "top": {"eV_against_the_top_on_the_structures_mesh": 0.0, "parting_Al1–H11_Å": 3.27, "bonded": "Al to 4 Al and 1 Zr; N to 1 Al; H to 1 Al"}, "after": {"eV_against_the_top_on_the_structures_mesh": -0.14, "parting_Al1–H11_Å": 3.78, "bonded": "Al to 4 Al and 1 Zr; N to 1 Al; H to 2 Al"}}, "at_the_top": {"bonds_to_the_slab_Å": {"Al1–Zr(s)": [2.81], "Al1–Al(s)": [2.85, 2.87, 3.02, 3.11], "N6–Al(s)": [2.0], "H11–Al(s)": [1.65]}, "own_bonds_Å": {"Al1–N6": 1.99, "C2–N6": 1.48, "N6–C7": 1.48, "Al1–H12": 1.61}, "bader_charge_e": -1.21, "bader_charges_e": {"Al1": 1.13, "C2": 0.29, "N6": -1.51, "C7": 0.29}, "work_function_eV": {"clean": 4.21, "with_it": 4.1}, "d_band_centre_of_the_bonded_atoms_when_clean_eV": 1.24, "largest_move_of_a_slab_atom_Å": 0.22, "wavenumbers_cm-1": "281i 80 99 111 174 192 231 239 245 266 306 379 428 456 489 609 883 1022 1072 1092 1138 1205 1384 1411 1417 1434 1435 1451 1578 1780 2886 2897 2943 2960 2970 3000", "structure_Å": "Al1 0.00 0.00 1.29; C2 -1.15 -2.40 2.49; H3 -2.05 -2.15 1.91; H4 -1.12 -3.50 2.62; H5 -1.24 -1.94 3.49; N6 0.06 -1.92 1.80; C7 1.24 -2.25 2.62; H8 2.16 -1.88 2.13; H9 1.34 -3.34 2.74; H10 1.17 -1.78 3.62; H11 -3.26 0.03 1.53; H12 0.29 0.82 2.64; Zr(s) -0.28 0.22 -1.49; Al(s) -0.79 2.72 0.00; Al(s) -2.70 0.70 0.13; Al(s) 2.34 -0.30 -0.34; Al(s) 0.24 -2.47 -0.12"}}, "notes": ["No barrier was sought between the gas and its adsorbed state."], "run_times": ["a search for a fragment's poses with the learned potential PET-MAD (96 atoms): 622 s on 16 vCPUs (AMD EPYC).", "a search for a step's saddles with the learned potential PET-MAD (96 atoms): 861 s on 16 vCPUs (AMD EPYC).", "rev-vdW-DF2 search for a saddle and its ends in our DFT code, with the learned potential PET-MAD choosing the steps (96 atoms): 352 s on 16 vCPUs (AMD EPYC).", "rev-vdW-DF2 relaxation of a slab in our DFT code (84 atoms): 34 s on 16 vCPUs (Intel Xeon).", "rev-vdW-DF2 single point on a slab in our DFT code, with a search for lower electronic states, 3 runs (84 to 96 atoms): 63 to 511 s each on 16 vCPUs (AMD EPYC, Intel Xeon).", "r²SCAN+rVV10 single point on a slab in our DFT code, with a search for lower electronic states, 2 runs (84 to 96 atoms): 99 to 135 s each on 16 vCPUs (AMD EPYC).", "optB88-vdW single point on a slab in our DFT code, with a search for lower electronic states, 2 runs (84 to 96 atoms): 48 to 56 s each on 16 vCPUs (AMD EPYC).", "RPBE single point on a slab in our DFT code, with a search for lower electronic states, 2 runs (84 to 96 atoms): 31 to 37 s each on 16 vCPUs (AMD EPYC, Intel Xeon).", "searches for saddles and their ends with a learned potential, and not DFT (96 atoms): 30 s on one shared H100.", "rev-vdW-DF2 force constants of an adsorbate by finite differences in our DFT code, 2 runs (96 atoms): 528 to 658 s each on 16 vCPUs (AMD EPYC)."]}